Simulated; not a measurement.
{"formula": "KGaBiH", "space_group": "P3m1", "property": "relaxed structure and formation energy", "method": {"name": "r²SCAN+rVV10", "program": "our DFT code"}, "notes": ["A learned potential took the relaxation's first steps, and DFT finished it. No distortion of lower symmetry was looked for, except any that an order of spins or orbitals brings, so the crystal may be unstable against one.", "The hull is built from a list of measured and predicted phases of these elements, in the same method. Most of those were relaxed by a learned potential and then loosely by DFT, which in a few left the potential's cell as it was.", "Without spin–orbit coupling, which lowers free atoms of Tl, Pb, Bi and Po, the cohesive energy is too high.", "The formation energy leaves out zero-point energy, which matters with so much hydrogen.", "The formation energy is relative to bcc K, α-Ga, rhombohedral Bi and H₂ molecules.", "Our list of phases has no other structure of this formula, so none was compared.", "Without spin–orbit coupling, the gap in r²SCAN+rVV10 of a compound of Pb, Bi or Po can be far wider than the real one, as it is in PbTe and Bi₂Te₃.", "With spin–orbit coupling a gap in r²SCAN+rVV10 is usually too narrow, so it needn't be nearer the real one than the gap without."], "caution": "Some of these results are doubtful; see the notes after them.", "values": {"formation_energy_eV_per_atom": -0.342, "energy_above_hull_meV_per_atom": 0, "cohesive_energy_eV_per_atom": 2.55, "band_gap_eV": 0.21, "gap_is_direct": true, "least_direct_gap_eV": 0.21, "density_g_per_cm3": 5.24, "volume_Å3_per_atom": 25.24, "magnetic_order": "none", "formation_energy_with_spin_orbit_eV_per_atom": -0.326, "band_gap_with_spin_orbit_eV": 0.0, "states_at_fermi_level_with_spin_orbit_per_eV_per_atom": 0.004, "dimensions_of_bonding": 3, "is_polar": true, "nearest_neighbours_Å": {"Ga–H": 1.63, "K–H": 2.65, "Ga–Bi": 2.75}, "neighbours": {"K": "3 H at 2.65 Å, 3 Ga at 3.44 Å and 3 Bi at 3.66 Å [3 more Bi at 4.17 Å]", "Ga": "1 H at 1.63 Å, 3 Bi at 2.75 Å and 3 K at 3.44 Å", "Bi": "3 Ga at 2.75 Å and 3 K at 3.66 Å [3 more K at 4.17 Å]", "H": "1 Ga at 1.63 Å and 3 K at 2.65 Å [HGaK₃ tetrahedron, angles 104 to 114°]"}, "lowest_mixture_of_other_formulas": [{"formula": "KGaH4", "space_group": "Pnma", "share_of_atoms": 0.375, "formation_energy_eV_per_atom": -0.259, "structure_is_from": "the Materials Project"}, {"formula": "K2GaBi2", "space_group": "Pnma", "share_of_atoms": 0.347, "formation_energy_eV_per_atom": -0.432, "structure_is_by_analogy": true}, {"formula": "KGaBi4", "space_group": "Pnma", "share_of_atoms": 0.167, "formation_energy_eV_per_atom": -0.205, "structure_is_by_analogy": true}, {"formula": "K3Ga13", "space_group": "Cmcm", "share_of_atoms": 0.111, "formation_energy_eV_per_atom": -0.21, "structure_is_from": "the Materials Project"}], "energy_above_that_mixture_meV_per_atom": -37}, "structure": {"cell": {"a": 4.448, "c": 5.894}, "sites": [["K", "1a", 0, 0, 0], ["Ga", "1b", "1/3", "2/3", 0.3875], ["Bi", "1c", "2/3", "1/3", 0.5565], ["H", "1b", "1/3", "2/3", 0.1105]], "relaxed_in": "r²SCAN+rVV10", "before_relaxation": {"source": "a calculated one from the Alexandria database", "space_group": "P3m1", "cell": {"a": 4.515, "c": 6.127}, "sites": [["K", "1a", 0, 0, 0], ["Ga", "1b", "1/3", "2/3", 0.3874], ["Bi", "1c", "2/3", "1/3", 0.5534], ["H", "1b", "1/3", "2/3", 0.1163]]}}, "notes_on_the_results": {"notes": ["The values with spin–orbit coupling rest on a further run, with no atom moved. All the others leave it out. In our tests on six compounds, our DFT code and VASP differed by 0.01 eV per atom on average in the coupling's effect on the formation energy. The states at the Fermi level that it has with the coupling are averaged over about 0.1 eV, and the mesh of k-points doesn't resolve so few. The states vary steeply with energy near the Fermi level, so their average can be far from the density at that level itself.", "With a gap as narrow as this crystal's, r²SCAN+rVV10 can put the wrong valley lowest, as it does in Ge.", "The relaxed crystal is itself among the listed phases, one from Alexandria.", "No moments survive from a start with parallel spins.", "The band gap is direct, at A.", "With spin–orbit coupling it has no gap, as the valence and conduction bands touch."], "on_the_method": {"known_error": "On compounds with a large volume per atom in our tests, it missed measured formation enthalpies by 0.06 eV per atom and volumes by 1.7% on average. Its competing phases and elements may have used any of our builds. Put on one zero, their energies agreed within 0.13 meV per atom in nine of ten, but about one magnetic run in fifty ended in another state."}}, "run_times": {"relaxation_and_ground_state": ["The learned potential PET-MAD, first guess at the structure, which DFT may not use (4 atoms): 10 s on 4 vCPUs (AMD EPYC).", "Our DFT code, r²SCAN+rVV10 single point, 5 runs (4 atoms): from 3 s (144 k-points, light settings) to 8 s (525 k-points) on 4 vCPUs, summing to 28 s.", "Our DFT code, r²SCAN+rVV10 relaxation (4 atoms, 240 k-points, 7 steps): 11 s on 4 vCPUs (Intel Xeon).", "Our DFT code, r²SCAN+rVV10 single point with band energies, 2 runs (4 atoms, 288 k-points): 5 s (bands at 3 k-points) and 6 s (bands at 132 k-points) on 4 vCPUs.", "Our DFT code, r²SCAN+rVV10+SOC single point with band energies (4 atoms, 144 k-points, bands at 6 k-points): 5 s on 4 vCPUs (AMD EPYC).", "Our DFT code, r²SCAN+rVV10+SOC single point with band energies (4 atoms, 144 k-points, with a search for the band edges over many further k-points): 9 s on 16 vCPUs (Intel Xeon).", "Our DFT code, r²SCAN+rVV10+SOC single point with density of states (4 atoms, 1,690 k-points): 41 s on 16 vCPUs (Intel Xeon).", "Together these used 18 vCPU-minutes."]}}